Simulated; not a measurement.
{"formula": "AgCl", "space_group": "Fm-3m", "property": "an insulator's gap by self-consistent GW, with excitons in the screening", "method": {"name": "QSGW with the vertex, starting from the crystal as relaxed in r²SCAN", "program": "VASP 6.6.1; our DFT code", "as_run": ["QSGW with the vertex, by VASP on top of our DFT code's G₀W₀, on the structure that r²SCAN relaxed in our DFT code, without spin–orbit coupling or phonons. Starting from HSE06, the levels and orbitals are iterated in both G and the screening, first plainly and then with the attraction between electrons and holes in the screening."], "by_quantity": ["band gap, least direct gap: QSGW with the vertex"], "in_general": "Quasiparticle self-consistent GW, with a vertex that adds the attraction between electrons and holes to its screening, and so removes most of plain QSGW's excess. A like method missed measured gaps by 0.3 eV on average over 101 crystals (Großmann and colleagues, 2025). Spin–orbit coupling and phonons, which both narrow gaps, are left out. Our DFT code calculates the first step and VASP the further cycles. Our own scripts extrapolate the first step in plane waves and k-points, add the cycles' change, corrected for their coarse mesh, and interpolate onto denser bands.", "caveats": ["The vertex's step is from 27 k-points, with 9 filled bands and 41 empty ones. The numerical error is about ±0.16 eV, its largest part from the vertex's bands and cycles."]}, "notes": ["QSGW with the vertex, by VASP on top of our DFT code's G₀W₀, on the structure that r²SCAN relaxed in our DFT code, without spin–orbit coupling or phonons. Starting from HSE06, the levels and orbitals are iterated in both G and the screening, first plainly and then with the attraction between electrons and holes in the screening.", "The attraction between electrons and holes makes the electrons screen more strongly, and that is what narrows the gap."], "values": {"band_gap_by_QSGW_with_the_vertex_in_eV": 3.22, "least_direct_gap_by_QSGW_with_the_vertex_in_eV": 5.13}, "structure": {"cell": {"a": 5.545}, "sites": [["Ag", "4a", 0, 0, 0], ["Cl", "4b", 0.5, 0.5, 0.5]], "relaxed_in": "r²SCAN", "starting_structure": "a measured one from the Crystallography Open Database"}, "notes_on_the_results": {"notes": ["Band gap by QSGW with the vertex: 3.22 eV, indirect, from L to Γ. The least direct gap is 5.13 eV, at a point near k = (0.06, 0, 0). Here k is in the reciprocal axes of the conventional cell.", "Between the two edge states HSE06 gives a gap of 2.41 eV, one step of GW from it gives 3.14, QSGW gives 3.84 and QSGW with the vertex gives 3.22."], "on_the_method": {"uncertainty_of_the_calculation": {"band gap": "0.16 eV"}}}, "run_times": {"this_calculation": ["Our DFT code, G₀W₀@HSE06 quasiparticle energies with their ground state, 2 runs (2 atoms, 110 bands, 100 eV screening cutoff): 27 s (128 k-points) and 2.0 min (8×8×8 k-mesh) on 4 vCPUs (Intel Xeon).", "Our DFT code, G₀W₀@r²SCAN quasiparticle energies with their ground state, 4 runs (2 atoms, 2×2×2 k-mesh): from 2 s (110 bands, 100 eV screening cutoff) to 89 s (1,436 bands, 600 eV screening cutoff) on 4 vCPUs (Intel Xeon), summing to 2.1 min.", "Our DFT code, r²SCAN single point with band energies, 2 runs (2 atoms, 6×6×6 k-mesh): 3 s (bands at 25 k-points) and 5 s (bands at 3 k-points) on 4 vCPUs (Intel Xeon)."]}}